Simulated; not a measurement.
{"formula": "Bi2O2Se", "space_group": "C2/c", "property": "point defect", "of": {"defect": "O on Se's site"}, "method": {"name": "DD-RSH-CAM supercell at one k-point, with the atoms held where r²SCAN+rVV10 left them after a search in PBEsol, and corrected for its size", "program": "VASP 6.6.1, with our DFT code for the band gap and the permittivities, and pydefect 0.10.1 for the correction"}, "notes": ["Charges from +2 to −2 were calculated, in a supercell of 50 atoms whose images lie 9.7 Å apart. There, at one mean-value k-point, away from Γ, VASP relaxed 17 defect structures with PBEsol, and then, with r²SCAN+rVV10, the best at each charge that the defect held. A relaxation stops, often at its first step in the second functional, once it is predicted to gain under 4 meV more in the first or 8 meV in the second, and that gain is counted. One that runs out of steps may have up to 50 meV left. The size correction (after Kumagai and Oba) uses a static permittivity of 26 to 99 by axis.", "In our tests on nine oxides of Zn, Cd or main-group metals, DD-RSH-CAM's gap was always wider than the measured one, by 0.7 eV on average. So this gap may be too wide, and levels may lie nearer one edge or both than is given.", "The remaining notes are on the crystal's structure and ground state.", "Without spin–orbit coupling, the gap in r²SCAN+rVV10 of a compound of Pb, Bi or Po can be far wider than the real one, as it is in PbTe and Bi₂Te₃.", "With spin–orbit coupling a gap in r²SCAN+rVV10 is usually too narrow, so it needn't be nearer the real one than the gap without."], "caution": "Some of these results are doubtful; see the notes after them.", "structure": {"cell": {"a": 9.985, "b": 6.789, "c": 6.963, "beta": 123.51}, "sites": [["Bi", "8f", 0.1355, 0.1845, 0.1679], ["O", "8f", 0.1146, 0.0965, 0.4808], ["Se", "4e", 0, 0.576, 0.25]], "relaxed_in": "r²SCAN+rVV10", "starting_structure": "a calculated one from the Alexandria database"}, "values": {"host_band_gap_eV": 1.65, "stable_charges": [2, 0], "transition_levels": [{"charges": "+2/0", "above_valence_band_eV": 0.91, "below_conduction_band_eV": 0.74}]}, "ground_state": {"method": "r²SCAN+rVV10", "program": "our DFT code", "energy_above_hull_meV_per_atom": 127, "magnetic_order": "none"}, "repeats": [{"of": "the study of a defect in DD-RSH-CAM", "report": ["Our DFT code repeated one DD-RSH-CAM run for each charge that counts, on the structure that was picked from VASP's runs, with its own PAW files. Counting from the valence-band top, it has (+2/0) at 0.88 eV (0.91 eV). VASP's values are in brackets. The gap, the step from the supercell's k-point to the true valence-band top and the permittivity weren't repeated. Our DFT code's orbitals weren't examined, so VASP's runs decide which states count.", "VASP finds no acceptor level, and the states that our DFT code repeated give none."], "run_times": {"this_calculation": ["Our DFT code, DD-RSH-CAM single point, 3 runs (50 atoms, 1 k-point): from 3.5 min to 4.2 min (charged cell) on 16 vCPUs (Intel Xeon), summing to 12 min.", "pydefect, finite-size charge corrections: 2 s on 4 vCPUs (AMD EPYC).", "Our DFT code, r²SCAN+rVV10 single point with band energies (10 atoms, 100 k-points, bands at 26 k-points): 17 s on 4 vCPUs (Intel Xeon).", "Together these used 3.2 vCPU-hours."]}}], "notes_on_the_results": {"notes": ["VASP then ran DD-RSH-CAM on two of the defect's structures and on the perfect cell, with the atoms held. Those are the states that were stable in r²SCAN or might become so, and the hybrid hasn't tested any other charge. The valence-band top is the perfect cell's highest level, moved by r²SCAN's step from its k-point to the true top, and the gap of 1.6 eV is DD-RSH-CAM's by our DFT code. These values leave out spin–orbit coupling, which narrows the ground state's gap by 0.18 eV. DD-RSH-CAM's share of exact exchange falls from 100% at short range to 10% at long range, which is the inverse of the crystal's electronic permittivity, and is half way between at 0.4 Å.", "As the Fermi level rises through the gap, the defect's charge goes from +2 to 0. (+2/0) lies 0.91 eV above the valence-band top and 0.74 eV below the conduction-band bottom. It takes more than one electron at once (negative U), and there the charge +1 lies 0.73 eV higher by a hydrogen-like estimate. No negative state was found to be stable in the gap.", "Counting from the valence-band top, the study from r²SCAN+rVV10's energies, in HSE06's gap of 1.6 eV, has (+2/0) at 0.67 eV. That puts (+2/0) 0.94 eV below HSE06's conduction-band bottom.", "At a charge of 0, it has 3 Bi at 2.14 to 2.62 Å and 3 O at 2.80 to 3.24 Å, where Se had 6 Bi at 2.93 to 3.44 Å and 6 O at 3.43 to 3.53 Å (of which 3 Bi are now 3.89 to 4.44 Å away and 3 O are now 4.20 to 4.48 Å away), and lies 1.0 Å off the site. At a charge of +2, it has 1 Se at 1.86 Å, 2 Bi at 2.22 to 2.40 Å and 4 O at 2.70 to 3.68 Å, where Se had 6 Bi at 2.93 to 3.44 Å and 6 O at 3.43 to 3.53 Å (of which 4 Bi are now 3.37 to 5.02 Å away and 2 O are now 4.61 to 5.29 Å away), and lies 2.2 Å off the site.", "At a charge of +2, DD-RSH-CAM leaves a force of 0.9 eV/Å, net of any in the perfect cell, on an atom, so that state might gain up to some tenths of an eV by relaxing.", "At a charge of +2 at least one starting structure didn't settle, or rearranged the whole cell, and is left out.", "At a charge of +2 it has moved so far that it is really an interstitial beside a vacancy. An electron that might trap itself beside it wasn't sought. Only the nearest neighbours are listed, so longer bonds may be left out.", "The remaining notes are on the crystal's structure and ground state.", "The crystal lies 127 meV per atom above another structure of this formula, one from the Materials Project in space group I4/mmm."], "on_the_method": {"known_error": "This sort of defect wasn't checked systematically, but donors' levels deeper than 0.1 eV were 0.4 eV from measured ones on average, and anion vacancies' 0.2 eV."}}, "run_times": {"this_property": ["Our DFT code, r²SCAN DFPT permittivity and Born charges with their ground state (10 atoms, 80 k-points, further k-points of its own for the field's response): 47 s on 16 vCPUs (AMD EPYC).", "Our DFT code, RPA@r²SCAN dielectric matrix at one q-point with its ground state (10 atoms, 4 k-points, 821 empty bands, 150 eV screening cutoff): 12 s on 16 vCPUs (AMD EPYC).", "Our DFT code, DD-RSH-CAM single point (10 atoms, 80 k-points): 70 s on 16 vCPUs (AMD EPYC).", "Our DFT code, DD-RSH-CAM's screened stand-in single point with band energies (10 atoms, 80 k-points, bands at 8 k-points): 2.5 min on 16 vCPUs (AMD EPYC).", "Our DFT code, r²SCAN single point, 2 runs (10 atoms): 6 s (48 k-points) and 16 s (6×6×6 k-mesh) on 4 vCPUs (AMD EPYC).", "Our DFT code, r²SCAN single point with band energies, 3 runs (10 atoms, 48 k-points): from 7 s (bands at 48 k-points) to 12 s (bands at 98 k-points) on 4 vCPUs (AMD EPYC), summing to 26 s.", "Our DFT code, HSE06 single point with band energies (10 atoms, 80 k-points, bands at 8 k-points): 2.4 min on 16 vCPUs (AMD EPYC).", "Our DFT code, r²SCAN single point with band energies (10 atoms, 100 k-points, bands at 4 k-points): 19 s on 4 vCPUs (AMD EPYC).", "Our DFT code, r²SCAN DFPT Γ-point phonons, permittivity and Born charges with their ground state (10 atoms, 80 k-points, further k-points of its own for the field's response): 72 s on 16 vCPUs (AMD EPYC).", "pydefect, finite-size charge corrections, 15 runs: 2 to 3 s each on 4 vCPUs, summing to 31 s.", "Its runs, timed or not, include those on the perfect crystal, and the semilocal search for the defect's structures."]}}